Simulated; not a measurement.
{"formula": "Ag2HfTe3", "space_group": "C2/m", "property": "refractive index and optical absorption", "method": {"name": "r²SCAN+rVV10 by independent particles, moved to HSE06's gap, without excitons, local fields, phonons or spin–orbit coupling", "program": "dft", "known_error": "In our tests on 54 crystals with direct gaps over 1.2 eV, it missed the refractive index measured below the gap by 3% on average, while Abbe numbers were about a quarter too high, and absorption near the edge was often only half the measured."}, "notes": ["If p, d or f levels of Te form a band edge, spin–orbit coupling mixes them, which can brighten a weak or forbidden transition, though not one that parity forbids, and can shrink the spread between polarisations.", "The onsets share the error of HSE06's gap. In our tests on nine compounds of Cu with an early transition metal, HSE06 was usually too wide, by 0.3 eV on average, and in two such oxides of Ag it was within 0.25.", "Coordinates of k are in the reciprocal axes of the conventional cell.", "The remaining notes are on the crystal's structure and ground state.", "r²SCAN+rVV10 puts Cu's and Ag's filled d levels too high, so such a compound's gap is typically 0.6 to 1.1 eV too narrow, and can close.", "With spin–orbit coupling a gap in r²SCAN+rVV10 is usually too narrow, so it needn't be nearer the real one than the gap without."], "caution": "Some of these results are doubtful; see the notes after them.", "structure": {"cell": {"a": 20.942, "b": 4.199, "c": 7.515, "beta": 92.65}, "sites": [["Ag", "4i", 0.0392, 0, 0.1588], ["Ag", "4i", 0.2924, 0, 0.5482], ["Hf", "4i", 0.353, 0, 0.9353], ["Te", "4i", 0.0976, 0, 0.8335], ["Te", "4i", 0.2426, 0, 0.1958], ["Te", "4i", 0.4217, 0, 0.627]], "relaxed_in": "r²SCAN+rVV10", "starting_structure": "a calculated one, made by putting other elements into a structure from the Materials Project or the Crystallography Open Database and relaxing it with the learned potential PET-OMat"}, "values": {"refractive_index_at_long_wavelengths": 3.38, "electronic_permittivity": 11.4, "refractive_index_at_589_nm": 3.91, "refractive_index_at_589_nm_by_polarisation": {"along b": 3.81, "at 27° from a": 3.69, "at 24° from c": 4.24}, "birefringence_at_long_wavelengths": 0.254, "birefringence_at_589_nm": 0.55, "abbe_number": null, "onset_of_direct_absorption_at_1_per_μm_eV": 1.3, "onset_above_band_gap_eV": 0.24, "onset_of_direct_absorption_at_10_per_μm_eV": 1.71, "direct_absorption_at_589_nm_per_μm": 19, "efficiency_of_an_ideal_solar_cell_0.5_μm_thick_by_direct_absorption_percent": 26.0}, "ground_state": {"method": "r²SCAN+rVV10", "program": "dft", "energy_above_hull_meV_per_atom": 23, "magnetic_order": "none"}, "notes_on_the_results": {"notes": ["Every transition is moved up by 0.40 eV, which makes the least direct gap 1.16 eV, as in HSE06. The band gap in HSE06 is 1.05 eV, and without phonons nothing is absorbed between the two.", "The transition across r²SCAN+rVV10's least direct gap, at the zone-boundary point k = (1, 0, 0), is forbidden or nearly so: its Kane energy 2|p|²/m is under 0.01 eV. The first transition at that point whose mean Kane energy is 1 eV or more lies 0.28 eV higher.", "Some polarisation reaches 1 per μm at 1.22 eV, and at 1.45 eV all of them do, a spread of 0.22 eV. The first polarisation lies along b and the last at 13° from c, 90° apart.", "Up to 8 eV, the mean ε₂, smoothed by 0.1 eV, has a peak of 13 at 3.4 eV.", "Light of 589 nm lies above the direct gap, so the index there is the real part of a complex one, which we haven't tested and which can change fast with the wavelength. The mean index doesn't rise from 656 nm to 486, where it is 3.94 and 3.66, so it has no Abbe number.", "Sunlight (AM1.5G) offers 45.5 mA/cm² above the band gap of 1.05 eV, of which a film 500 nm thick on a mirror, with no reflection at its front, absorbs 37.3 by direct transitions. With only the radiative loss of a perfect absorber with that gap, a film's efficiency would be 26.0%.", "Spin–orbit coupling, which is left out, narrows the least direct gap by 0.06 eV, and may move the onsets by as much."]}, "run_times": {"this_property": ["HSE06 single point with band energies (12 atoms, 64 k-points, bands at 5 k-points): 67 s on 16 vCPUs (AMD EPYC).", "HSE06 single point (12 atoms, 64 k-points): 40 s on 16 vCPUs (AMD EPYC).", "r²SCAN+rVV10 single point with independent-particle optics (12 atoms, 135 k-points, 182 bands, k·p interpolation between the k-points): 56 s on 16 vCPUs (AMD EPYC).", "r²SCAN+rVV10 single point with independent-particle optics (12 atoms, 135 k-points, 1 k-point for the optics, 29 empty bands): 26 s on 16 vCPUs (AMD EPYC).", "Together these used 50 vCPU-minutes."]}}